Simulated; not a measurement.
{"formula": "V2Ni5Ir2", "space_group": "P-1", "property": "plasma frequency and Fermi velocity", "method": {"name": "r²SCAN", "program": "The DFT code and BoltzTraP2 26.3.1", "known_error": "In our tests on 28 metals, its plasma frequencies missed the measured ones by 13% in the median and were mostly too high, most of all in the magnets Fe and FeSn, at 1.7 and 2.6 times the measured."}, "notes": ["BoltzTraP2 interpolated the bands from 7889 irreducible k-points. The sums over the Fermi surface are at 300 K, without spin–orbit coupling. The plasma frequency is Drude's, unscreened. All electrons are taken to have one mean free path λ, which isn't calculated. Correlations that make electrons heavier are left out."], "values": {"plasma_frequency_eV": 2.86, "rms_fermi_velocity_1e5_m_per_s": 1.94, "resistivity_times_mean_free_path_1e-16_ohm_m2": 13.0, "lowest_plasma_frequency_eV": 2.43, "highest_plasma_frequency_eV": 3.2, "resistivity_times_mean_free_path_along_best_axis_1e-16_ohm_m2": 10.5, "resistivity_times_mean_free_path_along_worst_axis_1e-16_ohm_m2": 17.2}, "structure": {"cell": {"a": 4.437, "b": 4.445, "c": 5.693, "alpha": 75.53, "beta": 83.08, "gamma": 81.12}, "sites": [["V", "2i", 0.1212, 0.5628, 0.7595], ["Ni", "1a", 0, 0, 0], ["Ni", "2i", 0.2277, 0.1029, 0.5565], ["Ni", "2i", 0.4327, 0.2175, 0.1098], ["Ir", "2i", 0.3189, 0.6709, 0.3223]], "relaxed_in": "r²SCAN", "starting_structure": "a calculated one from the Alexandria database"}, "ground_state": {"method": "r²SCAN", "program": "dft", "energy_above_hull_meV_per_atom": 83, "magnetic_order": "none"}, "notes_on_the_results": {"notes": ["The plasma frequency is 3.20 eV at 19° from the normal to the bc plane, 2.91 at 6° from [01−1] and 2.43 at 16° from [111], with a root mean square of 2.86. On their own k-mesh, these sums have 0.99 states per eV and atom at the Fermi level.", "The resistivity times λ is 10.5 × 10⁻¹⁶ Ω m² at 16° from the normal to the bc plane, 12.8 at 3° from [01−1] and 17.2 at 14° from [111], with a harmonic mean of 13.0."]}, "run_times": {"this_property": ["r²SCAN single point with band energies, 16 runs (9 atoms, 432 k-points): from 10 s (bands at 320 k-points) to 48 s (bands at 986 k-points) on 16 vCPUs, summing to 7.0 min.", "BoltzTraP2, band interpolation and Boltzmann transport, 3 runs (9 atoms, 8 bands): from 4 s (380 irreducible k-points) to 33 s (2,857 irreducible k-points) on 4 vCPUs (Intel Xeon), summing to 43 s.", "BoltzTraP2, band interpolation and Boltzmann transport (9 atoms, 8 bands, 7,889 irreducible k-points): 3.1 min on 32 vCPUs (AMD EPYC).", "Together these used 3.6 vCPU-hours."]}}